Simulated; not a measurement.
{"formula": "Au6Zn8Ga", "space_group": "R-3", "property": "plasma frequency and Fermi velocity", "method": {"name": "r²SCAN", "program": "The DFT code and BoltzTraP2 26.3.1", "known_error": "In our tests on 28 metals, its plasma frequencies missed the measured ones by 13% in the median and were mostly too high, most of all in the magnets Fe and FeSn, at 1.7 and 2.6 times the measured."}, "notes": ["BoltzTraP2 interpolated the bands from 9900 irreducible k-points. The sums over the Fermi surface are at 300 K, without spin–orbit coupling. The plasma frequency is Drude's, unscreened. All electrons are taken to have one mean free path λ, which isn't calculated. Correlations that make electrons heavier are left out."], "values": {"plasma_frequency_eV": 6.19, "rms_fermi_velocity_1e5_m_per_s": 9.82, "resistivity_times_mean_free_path_1e-16_ohm_m2": 13.7, "lowest_plasma_frequency_eV": 5.5, "highest_plasma_frequency_eV": 6.5, "resistivity_times_mean_free_path_along_best_axis_1e-16_ohm_m2": 12.9, "resistivity_times_mean_free_path_along_worst_axis_1e-16_ohm_m2": 15.4}, "structure": {"cell": {"a": 7.453, "c": 16.138}, "sites": [["Au", "18f", -0.0001, 0.3338, 0.722], ["Zn", "6c", 0, 0, 0.3321], ["Zn", "18f", 0.0007, 0.3384, 0.88], ["Ga", "3a", 0, 0, 0]], "relaxed_in": "r²SCAN", "starting_structure": "a calculated one from the Alexandria database"}, "ground_state": {"method": "r²SCAN", "program": "dft", "energy_above_hull_meV_per_atom": 7, "magnetic_order": "none"}, "notes_on_the_results": {"notes": ["The plasma frequency is 6.50 eV in the ab plane and 5.50 along c, with a root mean square of 6.19. On their own k-mesh, these sums have 0.26 states per eV and atom at the Fermi level.", "The resistivity times λ is 12.9 × 10⁻¹⁶ Ω m² in the ab plane and 15.4 along c, with a harmonic mean of 13.7."]}, "run_times": {"this_property": ["r²SCAN single point with band energies, 24 runs (15 atoms, 162 k-points): from 12 s (bands at 56 k-points) to 67 s (bands at 990 k-points) on 16 vCPUs, summing to 19 min.", "BoltzTraP2, band interpolation and Boltzmann transport, 4 runs (15 atoms, 5 bands): from 9 s (56 irreducible k-points) to 17 s (1,150 irreducible k-points) on 4 vCPUs (AMD EPYC), summing to 52 s.", "BoltzTraP2, band interpolation and Boltzmann transport, 2 runs (15 atoms, 5 bands): 41 s (3,290 irreducible k-points) and 5.7 min (9,900 irreducible k-points) on 32 vCPUs.", "Together these used 8.6 vCPU-hours."]}}